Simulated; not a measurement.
{"formula": "Mg3Zn3In8", "space_group": "Immm", "property": "optical response and colour of a metal", "method": {"name": "r²SCAN", "program": "dft", "known_error": "In our tests on 21 metals, its reflectance near 633 nm missed the measured one by 4 percentage points in the median, but by 19 to 28 in copper, TiN and AuAl₂, and in an earlier test by 38 in VN."}, "notes": ["The spectrum is that of independent particles, without local fields or spin–orbit coupling. The free electrons' damping isn't calculated, but taken as 0.1 eV. The transitions between bands are smeared by 0.1 eV, and their lifetimes, which would smooth peaks and dips, are left out.", "A reflectance is a flat surface's at normal incidence, and the colour is that of its mirror reflection in daylight. They and ε are means over polarisations. The film is free-standing and has that mean ε, and the sunlight is AM1.5G. The sphere is far smaller than the wavelength, and a value for a range is a mean over photon energy. The dip is the lowest clear local minimum from 390 to 750 nm, and its place is only rough.", "The lowest plasmon is taken as the first energy at which ε₁ rises through zero with an ε₂ under 2, or under 5 if that zero is sharp. The strongest peak of energy loss can lie far higher. Over 8 eV ε₁ often grazes zero, so the plasmon can be many eV wide, and another zero could have counted. Its energy hasn't been tested against measurement."], "caution": "The crystal's structure or ground state is in some doubt; see the notes after the results.", "values": {"unscreened_plasma_energy_of_free_electrons_eV": 7.18, "least_unscreened_plasma_energy_over_polarisations_eV": 6.42, "polarisation_of_plasmon_and_onset": "along b", "lowest_plasmon_eV": 11.28, "interband_onset_eV": null, "reflectance_percent": {"450 nm": 85, "550 nm": 83, "633 nm": 80, "650 nm": 81}, "permittivity_at_633_nm": {"ε1": -27, "ε2": 20}, "dip_in_reflectance": {"wavelength_nm": 620, "reflectance_percent": 80}, "interband_ε2": {"0.5 eV": 155, "0.75 eV": 105, "1 eV": 68, "1.25 eV": 42, "1.5 eV": 29, "2 eV": 20, "3 eV": 7.0, "5 eV": 1.4}, "plasmonic_quality_−ε1/ε2_at_633_nm": 1.4, "colour_CIELAB": {"L*": 93, "a*": -1, "b*": -2, "C*": 2}, "sunlight_absorbed_by_an_opaque_piece_percent": 15, "daylight_through_a_10_nm_film_percent": 14, "width_of_hyperbolic_range_eV": 0.0, "absorption_of_a_small_sphere_in_water_um2_per_um3": {"400 to 700 nm": 6.0, "700 to 1350 nm": 1.5}, "mean_interband_ε2_from_800_to_2500_nm": 73}, "structure": {"cell": {"a": 4.288, "b": 12.154, "c": 12.227}, "sites": [["Mg", "2a", 0, 0, 0], ["Mg", "4i", 0, 0, 0.2858], ["Zn", "2d", 0.5, 0, 0.5], ["Zn", "4h", 0, 0.1192, 0.5], ["In", "8l", 0, 0.3078, 0.1383], ["In", "8l", 0, 0.3702, 0.3735]], "relaxed_in": "r²SCAN", "starting_structure": "a guess, made by putting other elements into a known structure and scaling its cell"}, "ground_state": {"method": "r²SCAN", "program": "dft", "energy_above_hull_meV_per_atom": 78, "magnetic_order": "none"}, "notes_on_the_results": {"notes": ["The free electrons' plasma energy is 7.18 eV (7.4 along a, 7.7 along b and 6.4 along c). The plasmon is given for light polarised along b, where the crystal conducts best. With the transitions between bands, the lowest plasmon lies at 11.28 eV, where that polarisation's ε₁ rises through zero and ε₂, with the free electrons' part, is 0.20.", "For light polarised along b, the ε₂ of the transitions between bands is already over 1 at 0.3 eV, the lowest energy that is looked at, so no onset is given. A clear window, in which it stays under 1 just above the plasmon, is looked for only where the plasmon lies under 5 eV.", "At 633 nm, by axis, ε is −14 + 25i along a, −37 + 16i along b and −31 + 20i along c. Depending on the polarisation, it reflects 69% along a, 89% along b and 83% along c, a contrast of 19 points by the unrounded values.", "The absorption of a small sphere of it in water has no strong, clear peak between 0.5 and 5 eV, but rises to 104 μm² per μm³ by 5 eV. The sphere's plasmon needs ε₁ near −3.5 and a small ε₂.", "The remaining notes are on the crystal's structure and ground state.", "The crystal's relaxation moved far from the starting structure."]}, "run_times": {"this_property": ["r²SCAN single point with independent-particle optics (14 atoms, 180 k-points, 90-point k-mesh for the optics, 177 bands, k·p interpolation between the k-points): 3.4 min on 4 vCPUs (AMD EPYC)."]}}